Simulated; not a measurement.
{"material": "Hf0.5Zr0.5O2 with Ca on 3.12% of the cation sites and W on 3.12% of the cation sites, stress-free", "series": ["Hf0.5Zr0.5O2 with 1 X on cation sites and 1 W on cation sites, in a cell of 32 formula units, stress-free: the element X changes", "Fluorite oxides with 1 Ca on cation sites and 1 W on cation sites, in a cell of 32 formula units, stress-free: the host changes", "Hf0.5Zr0.5O2 with n Ca on cation sites and n W on cation sites, in a cell of 32 formula units, stress-free: the number n changes"], "method": "Plane-wave PAW DFT in our DFT code, with static nuclei, in a neutral periodic cell of 32 formula units, Hf15Zr15CaWO64. Structures were searched with the learned potential PET-MAD, which also proposed the steps, and relaxed on r²SCAN+rVV10's forces at the k-point (¼, ¼, ¼). Values in r²SCAN, PBEsol and LDA are each relaxed again in that functional, on its own lattice, and HSE06's are single points on the r²SCAN+rVV10 structures. Energies, gaps and charges are taken on four k-points that include Γ, after a search for lower electronic states, which also tries spin in the main method, and in the others if the gap is narrow. A gap is between the last filled and the first empty level there, a defect's included. The smooth cutoff is centred at 570 eV, or 510 eV in HSE06. The cell's edges are free and its angles held. The polar phase's long axis is a, its polar and spacer layers alternate along b, and its polar axis is c. Space groups are those of the pure oxides. The starting state was tested for a plateau by relaxing its atoms further, towards 0.001 eV/Å, and then its cell if they moved, and any fall of over 0.5 meV per formula unit was kept. The reversed states and any minimum on a route weren't tested so. The cations are in one fixed quasi-random arrangement. Coordinations are Hoppe's effective ones, with their weighted bond lengths. The dopants' and vacancies' sites aren't searched again in the reversed state, so it can differ in energy. Uniform reversal is a climbing elastic band on which the rows of anions along c are held in step, as is the ions' net shift along a and b. The atoms are otherwise free. A barrier is its top over the starting state. That top wasn't tested for a second unstable direction, so a lower way may lie beside it. The polarisation is half the charge that a reversal moves along c, by Berry phases. Those phases, and the images' and the reversed state's energies, are at (¼, ¼, ¼). The steepest slope is the field along c at which the band's own path would run downhill throughout. Nothing is relaxed in a field, so it only estimates the intrinsic coercive field. Real films switch by nuclei and moving walls, at lower fields. The free path holds no atoms, and its barrier depends on the cell's size. It was searched with PET-MAD, on which its way between the saddles rests. The other methods have only the saddle that is highest in the main one.", "known_errors": ["The checks against measurements give mean differences, for r²SCAN+rVV10 unless another method is named. Our marks were set beforehand. A value's is in brackets, and changes between compositions or stresses have to be within 50% of their size, with 80% going the right way.", "The polarisation by the tetragonal route, against spontaneous ones inferred from Y-doped HfO2 films: 12% off on 3 values (mark 20%). This met our marks.", "That polarisation, against √3 times the remanent one of (111) HfO2 films with Ce, Y or Zr: 2.1 times as large on 5 values (mark 20%); the changes are 46% off; 2 of 2 go the right way. This missed our marks. A remanent value counts only the part of a film that is polar and switches.", "The steepest slope of a uniform reversal's energy against its polarisation, on the route where it's least, against the coercive fields along c of (111) HfO2 films with Ce, Y or Zr: 7.7 times as large on 5 values (mark 50%). This missed our marks. Films switch by nuclei and moving walls.", "Barriers have no measured values. Other dopants weren't checked, nor the effects of vacancies or strain.", "VASP's r²SCAN+rVV10 differs by 4% on 22 barriers (of 74 meV per formula unit on average).", "In undoped crystals, on 24 barriers (of 106 meV per formula unit on average), the differences from the RPA are 5% for r²SCAN+rVV10, 7% for r²SCAN, 5% for PBEsol, 9% for LDA and 12% for HSE06.", "The free path is searched twice, the second time harder, and the lower sound one is kept. ", "Our DFT code warns that the Berry phases' mesh is coarse, but 2×2×4 k-points changed 15 polarisations by 0.3% at most.", "Another quasi-random arrangement of the dopants changed 48 uniform barriers by 11% on average, and 37 meV per formula unit at most."], "starting_state": {"r²SCAN+rVV10": {"a_b_c_A": [5.255, 5.043, 5.07], "volume_per_cation_site_A3": 33.59, "by_element": {"Ca": {"coordination": 6.8, "bond_A": 2.296, "bader_charge_e": 1.58}, "Hf": {"coordination": 6.7, "bond_A": 2.131, "bader_charge_e": 2.73}, "Zr": {"coordination": 6.7, "bond_A": 2.141, "bader_charge_e": 2.69}, "W": {"coordination": 6.3, "bond_A": 1.97, "bader_charge_e": 3.14}, "O": {"coordination": 3.3, "bond_A": 2.128, "bader_charge_e": -1.34}}, "mean_anion_shifts_from_fluorite_A": {"tetragonal_along_a": 0.356, "polar_along_c": 0.284, "antipolar_along_c": 0.282}}, "gap_eV": {"r²SCAN+rVV10": 2.86, "HSE06": 3.9}}, "uniform_reversal": {"by the tetragonal structure": {"motion": "The threefold oxygens go back through their fluorite sites, and the same layers end polar.", "barrier_meV_per_formula_unit": {"r²SCAN+rVV10": 46.6, "r²SCAN": 47.5, "PBEsol": 46.2, "LDA": 46.9, "HSE06": 40.6}, "polarisation_uC_per_cm2": {"r²SCAN+rVV10": 53.1, "r²SCAN": 50.6, "PBEsol": 53.6, "LDA": 56.2}, "steepest_slope_as_a_field_there_and_back_MV_per_cm": {"r²SCAN+rVV10": [11.1, 11.3], "r²SCAN": [11.0, 9.5], "PBEsol": [11.1, 10.8], "LDA": [12.4, 12.7]}, "reversed_state's_energy_meV_per_formula_unit": {"r²SCAN+rVV10": -2.3, "r²SCAN": -2.3, "PBEsol": -1.9, "LDA": -2.0}, "r²SCAN+rVV10": {"tetragonal_minimum": "yes", "anions'_mean_travel_against_the_cations_A": 0.569, "effective_charge_of_an_anion_over_that_travel_e": -1.96, "images": {"charge_switched_uC_per_cm2": [0.0, 8.0, 15.9, 23.9, 31.7, 42.5, 52.4, 62.4, 71.8, 81.8, 90.5, 98.4, 106.3], "energy_meV_per_formula_unit": [0.0, 7.9, 25.3, 41.3, 46.6, 40.2, 34.6, 40.4, 44.6, 39.6, 23.7, 5.9, -2.3], "largest_force_left_eV_per_A": 0.04}}, "top": {"r²SCAN+rVV10": {"a_b_c_A": [5.247, 5.075, 5.08], "volume_per_cation_site_A3": 33.82, "by_element": {"Ca": {"coordination": 7.3, "bond_A": 2.328, "bader_charge_e": 1.59}, "Hf": {"coordination": 6.2, "bond_A": 2.117, "bader_charge_e": 2.73}, "Zr": {"coordination": 6.4, "bond_A": 2.137, "bader_charge_e": 2.69}, "W": {"coordination": 4.8, "bond_A": 1.866, "bader_charge_e": 3.12}, "O": {"coordination": 3.1, "bond_A": 2.115, "bader_charge_e": -1.35}}, "mean_anion_shifts_from_fluorite_A": {"tetragonal_along_a": 0.309, "polar_along_c": 0.107, "antipolar_along_c": 0.097}}, "gap_eV": {"r²SCAN+rVV10": 3.25, "HSE06": 4.3}}}, "with the layers changing roles": {"motion": "The spacer layers turn polar as the polar ones turn into spacers. Halfway is the Pbcn structure, or the tetragonal one where the antipolar shift vanishes.", "barrier_meV_per_formula_unit": {"r²SCAN+rVV10": 50.9, "r²SCAN": 47.9, "PBEsol": 49.2, "LDA": 47.4, "HSE06": 46.4}, "polarisation_uC_per_cm2": {"r²SCAN+rVV10": 53.0, "r²SCAN": 50.5, "PBEsol": 53.4, "LDA": 56.0}, "steepest_slope_as_a_field_there_and_back_MV_per_cm": {"r²SCAN+rVV10": [12.4, 10.6], "r²SCAN": [10.6, 8.8], "PBEsol": [12.0, 10.2], "LDA": [13.3, 11.8]}, "reversed_state's_energy_meV_per_formula_unit": {"r²SCAN+rVV10": 0.3, "r²SCAN": 0.4, "PBEsol": 0.2, "LDA": -0.2}, "antipolar_shift_near_halfway_A": {"r²SCAN+rVV10": 0.04, "r²SCAN": 0.07, "PBEsol": 0.02, "LDA": 0.01}, "r²SCAN+rVV10": {"anions'_mean_travel_against_the_cations_A": 0.567, "effective_charge_of_an_anion_over_that_travel_e": -1.96, "images": {"charge_switched_uC_per_cm2": [0.0, 1.8, 4.9, 9.9, 16.7, 23.8, 32.5, 40.3, 52.8, 64.4, 71.1, 79.4, 86.8, 93.5, 99.6, 106.0], "energy_meV_per_formula_unit": [0.0, 0.5, 3.4, 12.8, 30.1, 44.7, 50.8, 48.5, 44.1, 45.1, 44.3, 40.4, 31.9, 18.4, 5.8, 0.3], "largest_force_left_eV_per_A": 0.07}}, "top": {"r²SCAN+rVV10": {"a_b_c_A": [5.24, 5.075, 5.075], "volume_per_cation_site_A3": 33.74, "by_element": {"Ca": {"coordination": 7.3, "bond_A": 2.327, "bader_charge_e": 1.59}, "Hf": {"coordination": 6.2, "bond_A": 2.12, "bader_charge_e": 2.73}, "Zr": {"coordination": 6.4, "bond_A": 2.137, "bader_charge_e": 2.69}, "W": {"coordination": 4.8, "bond_A": 1.886, "bader_charge_e": 3.12}, "O": {"coordination": 3.1, "bond_A": 2.119, "bader_charge_e": -1.35}}, "mean_anion_shifts_from_fluorite_A": {"tetragonal_along_a": 0.303, "polar_along_c": 0.102, "antipolar_along_c": 0.091}}, "gap_eV": {"r²SCAN+rVV10": 3.16, "HSE06": 4.2}}}, "across the cation planes": {"motion": "The threefold oxygens go on through a plane of cations, by the Pbcm structure. That moves charge the opposite way to the other two routes.", "barrier_meV_per_formula_unit": {"r²SCAN+rVV10": 145.9, "r²SCAN": 158.7, "PBEsol": 148.3, "LDA": 144.4, "HSE06": 177.2}, "polarisation_uC_per_cm2": {"r²SCAN+rVV10": 67.8, "r²SCAN": 69.6, "PBEsol": 67.7, "LDA": 67.1}, "steepest_slope_as_a_field_there_and_back_MV_per_cm": {"r²SCAN+rVV10": [16.5, 17.1], "r²SCAN": [17.5, 18.2], "PBEsol": [17.2, 18.0], "LDA": [17.4, 19.0]}, "reversed_state's_energy_meV_per_formula_unit": {"r²SCAN+rVV10": 1.4, "r²SCAN": 1.6, "PBEsol": 1.4, "LDA": 1.0}, "r²SCAN+rVV10": {"anions'_mean_travel_against_the_cations_A": 0.699, "effective_charge_of_an_anion_over_that_travel_e": -2.03, "images": {"charge_switched_uC_per_cm2": [0.0, 8.4, 18.8, 32.7, 49.5, 68.2, 86.8, 102.7, 116.2, 127.1, 135.6], "energy_meV_per_formula_unit": [0.0, 9.4, 39.0, 86.5, 129.3, 145.8, 130.7, 89.6, 41.9, 11.0, 1.4], "largest_force_left_eV_per_A": 0.07}}, "top": {"r²SCAN+rVV10": {"a_b_c_A": [5.272, 4.986, 4.991], "volume_per_cation_site_A3": 32.8, "by_element": {"Ca": {"coordination": 6.4, "bond_A": 2.302, "bader_charge_e": 1.58}, "Hf": {"coordination": 6.3, "bond_A": 2.119, "bader_charge_e": 2.72}, "Zr": {"coordination": 6.2, "bond_A": 2.13, "bader_charge_e": 2.67}, "W": {"coordination": 5.7, "bond_A": 1.93, "bader_charge_e": 3.12}, "O": {"coordination": 3.0, "bond_A": 2.105, "bader_charge_e": -1.34}}, "mean_anion_shifts_from_fluorite_A": {"tetragonal_along_a": 0.373, "polar_along_c": 0.625, "antipolar_along_c": 0.623}}, "gap_eV": {"r²SCAN+rVV10": 2.8, "HSE06": 3.83}}}}, "easiest_uniform_route": {"r²SCAN+rVV10": "by the tetragonal structure", "r²SCAN": "by the tetragonal structure or with the layers changing roles (within 2 meV)", "PBEsol": "by the tetragonal structure", "LDA": "by the tetragonal structure or with the layers changing roles (within 2 meV)", "HSE06": "by the tetragonal structure"}, "lowest_free_path_found": {"search": "PET-MAD relaxed 14 paths, towards 3 reversed states. The one that was kept, by its r²SCAN+rVV10 top, began as the route with the layers changing roles, taken as a moving front. It has 1 high summit in PET-MAD, of which r²SCAN+rVV10 refined 1.", "barrier_meV_per_formula_unit": {"r²SCAN": 35.5, "PBEsol": 34.5, "HSE06": 33.1}, "r²SCAN+rVV10": {"barrier_eV_per_cell": 1.11, "barrier_over_the_lowest_uniform_one": 0.74, "rows_of_oxygen_at_the_top": {"under a fifth of the way": 7, "on their way": 2, "over four fifths of the way": 7}}, "top": {"r²SCAN+rVV10": {"a_b_c_A": [5.203, 5.077, 5.072], "volume_per_cation_site_A3": 33.49, "by_element": {"Ca": {"coordination": 7.7, "bond_A": 2.341, "bader_charge_e": 1.59}, "Hf": {"coordination": 6.4, "bond_A": 2.131, "bader_charge_e": 2.74}, "Zr": {"coordination": 6.7, "bond_A": 2.151, "bader_charge_e": 2.7}, "W": {"coordination": 4.4, "bond_A": 1.841, "bader_charge_e": 3.11}, "O": {"coordination": 3.2, "bond_A": 2.127, "bader_charge_e": -1.35}}, "mean_anion_shifts_from_fluorite_A": {"tetragonal_along_a": 0.265, "polar_along_c": 0.002, "antipolar_along_c": 0.021}}, "gap_eV": {"r²SCAN+rVV10": 3.24, "HSE06": 4.31}}}, "changes": {"from": "Hf0.5Zr0.5O2, stress-free", "the barrier to uniform reversal by the tetragonal structure, in meV per formula unit": {"r²SCAN+rVV10": -15.6, "r²SCAN": -13.6, "PBEsol": -13.0, "LDA": -10.0, "HSE06": -18.8, "methods_agree_on_the_sign": "yes"}, "the barrier to uniform reversal with the layers changing roles, in meV per formula unit": "Not compared, as the two cases' bands pass by different structures halfway.", "the barrier to uniform reversal across the cation planes, in meV per formula unit": {"r²SCAN+rVV10": -2.3, "r²SCAN": -3.1, "PBEsol": -4.1, "LDA": -3.9, "HSE06": -4.3, "methods_agree_on_the_sign": "yes"}, "the barrier on the lowest free path found, in meV per formula unit": {"methods_agree_on_the_sign": "yes among these, but there is no value in LDA", "note": "The two paths lead to different reversed states, by different routes, which the methods can rank differently."}, "the polarisation that reverses by the tetragonal structure, in μC/cm²": {"r²SCAN+rVV10": -0.7, "r²SCAN": -1.4, "PBEsol": -0.9, "LDA": -0.5, "methods_agree_on_the_sign": "yes"}, "the polarisation that reverses across the cation planes, in μC/cm²": {"r²SCAN+rVV10": 0.5, "r²SCAN": 1.1, "PBEsol": 0.7, "LDA": 0.4, "methods_agree_on_the_sign": "yes"}}, "r²SCAN+rVV10_structure_at_the_top_by_the_tetragonal_structure": {"cell_A": [[10.495, 0.0, 0.0], [0.0, 10.15, 0.0], [0.0, 0.0, 10.161]], "fractional_positions": {"Ca": "0.0056 0.0022 0.0136", "Hf": "0.0078 0.0033 0.5142; 0.9974 0.2466 0.7628; 0.9955 0.5062 0.5220; 0.9943 0.7524 0.2646; 0.2623 0.2375 0.5109; 0.2549 0.7427 0.5091; 0.5010 0.2453 0.2657; 0.4933 0.2432 0.7604; 0.5102 0.5089 0.0065; 0.5147 0.4927 0.5109; 0.5020 0.7509 0.2538; 0.7467 0.0012 0.7670; 0.7579 0.2450 0.0075; 0.7624 0.2447 0.5161; 0.7574 0.7571 0.0111", "Zr": "0.9865 0.2442 0.2615; 0.9982 0.5037 0.0123; 0.9990 0.7546 0.7724; 0.2371 0.0069 0.2573; 0.2433 0.9990 0.7603; 0.2554 0.2417 0.0004; 0.2432 0.4985 0.7600; 0.2619 0.7544 0.0130; 0.5039 0.0053 0.0127; 0.5086 0.9948 0.5079; 0.4884 0.7420 0.7539; 0.7461 0.0080 0.2568; 0.7422 0.5064 0.2621; 0.7453 0.5056 0.7656; 0.7558 0.7540 0.5172", "W": "0.2275 0.4974 0.2639", "O": "0.1447 0.1451 0.1434; 0.1044 0.1366 0.3906; 0.1509 0.1254 0.6332; 0.1194 0.1433 0.8802; 0.0776 0.4007 0.1708; 0.1695 0.3900 0.3986; 0.0910 0.3816 0.6475; 0.1588 0.3940 0.9099; 0.1596 0.6241 0.1519; 0.0959 0.6295 0.3940; 0.1473 0.6297 0.6422; 0.1014 0.6371 0.9032; 0.1095 0.8704 0.1613; 0.1657 0.8920 0.4133; 0.0892 0.8864 0.6562; 0.1604 0.8794 0.8965; 0.3938 0.1401 0.1339; 0.3574 0.1061 0.3878; 0.4000 0.1151 0.6343; 0.3599 0.1131 0.8853; 0.3219 0.3887 0.1644; 0.4161 0.3490 0.4149; 0.3373 0.3539 0.6602; 0.4117 0.3606 0.9100; 0.4077 0.6384 0.1213; 0.3345 0.6011 0.3670; 0.3957 0.6127 0.6213; 0.3531 0.6177 0.8789; 0.3544 0.8824 0.1527; 0.4155 0.8400 0.4134; 0.3376 0.8559 0.6552; 0.4106 0.8603 0.9053; 0.6410 0.1378 0.1376; 0.6065 0.1270 0.3866; 0.6502 0.1284 0.6383; 0.6048 0.1382 0.8894; 0.5732 0.3975 0.1635; 0.6640 0.3805 0.4066; 0.5905 0.3838 0.6604; 0.6626 0.3948 0.9140; 0.6521 0.6351 0.1349; 0.5920 0.6226 0.3805; 0.6462 0.6261 0.6334; 0.6043 0.6385 0.8839; 0.5985 0.8896 0.1533; 0.6604 0.8824 0.4003; 0.5929 0.8806 0.6541; 0.6555 0.8962 0.9102; 0.8819 0.1265 0.1431; 0.8552 0.1149 0.3926; 0.9031 0.1269 0.6352; 0.8530 0.1269 0.8788; 0.8324 0.3687 0.1512; 0.9150 0.3615 0.4097; 0.8416 0.3714 0.6526; 0.9111 0.3626 0.9037; 0.9022 0.6205 0.1484; 0.8454 0.6148 0.4002; 0.8972 0.6245 0.6499; 0.8508 0.6139 0.9011; 0.8455 0.8632 0.1587; 0.9147 0.8617 0.4077; 0.8430 0.8765 0.6469; 0.8915 0.8620 0.8934"}}, "notes_on_the_results": {"doubts": ["In LDA no saddle was found near the free path's top, so it has no value there."]}, "run_times": ["tighter r²SCAN+rVV10 relaxations of the phases in our DFT code, 13 runs (96 atoms): 57 to 115 s each on 8 vCPUs (AMD EPYC 9755).", "one route's r²SCAN+rVV10 relaxations and elastic bands in our DFT code, with starts and steps from PET-MAD, 3 runs (96 atoms): 751 to 2,720 s each on 8 vCPUs (AMD EPYC 9755).", "a search for paths with PET-MAD, and its r²SCAN+rVV10 saddles in our DFT code, 2 runs (96 atoms): 861 to 1,960 s each on 16 vCPUs (AMD EPYC 9755, Intel Xeon 6975P-C).", "r²SCAN+rVV10 single points in our DFT code, with a search for lower electronic states and Bader charges (96 atoms): 2,004 s on 8 vCPUs (AMD EPYC 9755).", "the phases, bands and saddle relaxed again in r²SCAN, in our DFT code, with steps from PET-MAD (96 atoms): 3,640 s on 8 vCPUs (Intel Xeon 6975P-C).", "tighter r²SCAN relaxations of the phases in our DFT code (96 atoms): 181 s on 8 vCPUs (AMD EPYC 9755).", "r²SCAN single points in our DFT code, with a search for lower electronic states (96 atoms): 664 s on 8 vCPUs (AMD EPYC 9755).", "the phases, bands and saddle relaxed again in PBEsol, in our DFT code, with steps from PET-MAD (96 atoms): 1,674 s on 8 vCPUs (AMD EPYC 9755).", "tighter PBEsol relaxations of the phases in our DFT code (96 atoms): 248 s on 8 vCPUs (AMD EPYC 9755).", "PBEsol single points in our DFT code, with a search for lower electronic states (96 atoms): 238 s on 8 vCPUs (AMD EPYC 9755).", "the phases, bands and saddle relaxed again in LDA, in our DFT code, with steps from PET-MAD (96 atoms): 2,158 s on 8 vCPUs (AMD EPYC 9755).", "tighter LDA relaxations of the phases in our DFT code (96 atoms): 177 s on 8 vCPUs (AMD EPYC 9755).", "LDA single points in our DFT code, with a search for lower electronic states (96 atoms): 230 s on 8 vCPUs (AMD EPYC 9755).", "HSE06 single points in our DFT code, with a search for lower electronic states (96 atoms): 68 s on one H100.", "r²SCAN+rVV10 single points in our DFT code, with a search for lower electronic states and Berry phases (96 atoms): 2,461 s on 8 vCPUs (AMD EPYC 9755).", "r²SCAN single points in our DFT code, with a search for lower electronic states and Berry phases (96 atoms): 2,606 s on 8 vCPUs (AMD EPYC 9755).", "PBEsol single points in our DFT code, with a search for lower electronic states and Berry phases (96 atoms): 595 s on 8 vCPUs (AMD EPYC 9755).", "LDA single points in our DFT code, with a search for lower electronic states and Berry phases (96 atoms): 632 s on 8 vCPUs (Intel Xeon 6975P-C).", "r²SCAN+rVV10 single points in our DFT code, with a search for lower electronic states, 2 runs (96 atoms): 245 to 341 s each on 8 vCPUs (AMD EPYC 9755)."]}